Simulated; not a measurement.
{"material": "amorphous Ti₄₇Zr₂₇Al₂₆", "nominal_atomic_percent": {"Al": 26.0, "Ti": 47.0, "Zr": 27.0}, "how_its_cells_were_made": "The learned potential PET-MAD-S 1.6 cooled 6 melts of about 100 atoms (starting temperature 2000 to 2400 K) at 22 to 210 K/ps, with its pressure corrected to DFT's, to 45% of their starting temperature, and then to 300 K in a few ps. VASP, in r²SCAN at one k-point, without spin, then relaxed each glass's atoms and volume at 0 K. So fast a quench leaves more disorder than a real glass has, and the composition may really crystallise or unmix.", "cell": "Number 6 of 6. One cell's values scatter about the glass's.", "atoms_in_the_cell": {"Al": 26, "Ti": 47, "Zr": 27}, "structure": {"method": "A learned potential's quench, relaxed in r²SCAN by VASP.", "cubic_cell_side_angstrom": 12.294, "positions_angstrom": {"Al": [[10.73, 9.62, 2.6], [7.59, 9.9, 8.82], [9.51, 7.18, 2.37], [3.93, 7.71, 1.66], [0.72, 2.64, 8.23], [2.08, 7.32, 11.87], [0.1, 6.96, 10.22], [9.05, 8.85, 0.27], [8.98, 8.18, 7.52], [8.99, 1.24, 6.11], [1.18, 10.66, 7.59], [4.7, 0.68, 2.5], [6.77, 12.16, 0.72], [11.58, 4.36, 9.83], [12.11, 2.84, 4.29], [1.38, 7.81, 6.03], [0.99, 12.23, 0.01], [10.35, 6.36, 8.71], [5.94, 5.1, 3.02], [1.93, 11.22, 4.99], [8.75, 4.42, 9.6], [5.17, 8.84, 9.44], [7.13, 4.89, 11.77], [5.39, 8.54, 4.14], [11.21, 10.49, 0.08], [8.52, 1.86, 1.13]], "Ti": [[7.74, 3.55, 4.71], [8.5, 4.48, 2.09], [3.38, 10.88, 9.34], [2.55, 11.51, 2.27], [11.29, 5.12, 2.0], [3.74, 4.99, 1.22], [7.33, 10.44, 5.74], [0.49, 2.28, 11.05], [2.51, 8.13, 9.09], [11.91, 8.51, 7.98], [0.54, 5.41, 5.05], [3.53, 9.38, 6.46], [8.67, 11.27, 11.01], [1.56, 6.58, 2.15], [5.17, 1.26, 8.85], [6.52, 9.58, 12.01], [7.69, 0.24, 8.44], [10.97, 6.81, 6.06], [2.15, 1.36, 4.04], [11.89, 2.35, 1.44], [1.78, 4.09, 2.97], [4.61, 11.25, 4.59], [9.72, 11.39, 4.46], [10.09, 4.92, 4.27], [12.09, 7.54, 3.59], [4.33, 3.19, 11.0], [8.24, 5.49, 7.04], [7.4, 2.91, 7.79], [12.24, 0.04, 9.43], [9.54, 8.81, 4.98], [10.6, 0.78, 11.74], [10.24, 8.96, 10.06], [4.93, 10.27, 1.91], [11.75, 7.71, 0.65], [9.46, 11.81, 1.66], [10.09, 3.46, 11.99], [2.31, 4.91, 10.0], [5.37, 11.1, 7.53], [1.97, 3.53, 5.82], [9.83, 2.02, 3.42], [0.73, 5.61, 7.8], [1.21, 9.41, 1.5], [11.99, 9.83, 5.2], [6.0, 11.53, 10.33], [3.67, 9.48, 11.76], [2.5, 1.16, 9.73], [2.6, 8.98, 3.73]], "Zr": [[5.88, 5.06, 9.03], [0.94, 9.82, 10.58], [2.64, 2.23, 1.04], [7.7, 6.71, 4.47], [3.51, 6.23, 4.31], [9.85, 6.19, 11.76], [5.86, 2.9, 1.1], [6.72, 7.2, 1.29], [12.1, 12.18, 2.9], [3.4, 6.31, 7.41], [3.94, 0.04, 12.02], [2.93, 0.65, 6.88], [4.35, 3.05, 3.95], [10.71, 3.86, 6.77], [5.7, 4.8, 6.07], [4.69, 6.55, 11.18], [6.19, 7.8, 6.96], [5.85, 1.25, 6.03], [7.33, 0.65, 3.53], [10.21, 10.83, 7.47], [10.15, 1.87, 8.97], [3.66, 3.37, 8.04], [7.69, 7.33, 10.11], [12.06, 0.66, 6.23], [0.74, 4.79, 0.04], [7.45, 1.96, 10.78], [7.69, 9.76, 2.74]]}}, "density": {"method": "The volume that VASP's r²SCAN gave after the learned potential's quench.", "known_error": "Against 31 measured amorphous metals it was 3% high on average, and its root-mean-square error in a change was 9%.", "g_per_cm3": 4.84}, "resistivity": {"method": "Calculated by the Kubo–Greenwood formula, in r²SCAN without spin, by our plane-wave PAW DFT code, at 500 eV on a shifted 3×3×3 mesh. The formula's delta function is broadened to a half-width of 0.1 eV at 1/e of its height. The conductivity is averaged over the axes. The structure is VASP's relaxed one, with no thermal motion, so the temperature enters only by the Fermi function. Spin–orbit coupling, localisation beyond the cell, and a real sample's impurities, voids and surfaces are left out.", "known_error": "It narrowly missed our bar on 93 measured amorphous metals with under 40% of Mn, Fe and Co. It was about 10% low on average, and the root-mean-square error of the logarithm was 26% (32% among films), against 53% for one constant. By a split made afterwards, the 71 that are based on transition metals give 21% against 28%, with 83% of clearly different pairs in the right order, where our bar is 85%. All ten that measure over 300 µΩ cm came out at 0.4 to 0.7 of that. Only one of the 93 held nitrogen, and none was a boride or phosphide of an early transition metal.", "at_300_k_microohm_cm": 181.0, "at_other_broadenings_microohm_cm": {"0.05 eV": 184.0, "0.2 eV": 180.0, "0.4 eV": 168.0}, "notes_on_the_results": {"cautions": ["Among the checked alloys that were calculated at 100 to 200 µΩ cm, one constant did as well as this method (22%), so a small difference from another such alloy may not be real."]}}, "density_of_states": {"method": "Our sums over the same levels, in r²SCAN without spin, by our plane-wave PAW DFT code, each broadened by exp(−x²/s²) with s = 0.15 eV, and counting both spins.", "known_error": "It wasn't checked against measurements. A measured Sommerfeld coefficient is larger than the bare one, by the electrons' coupling to vibrations and spins.", "at_the_fermi_level_per_ev_and_atom": 1.0}, "run_times": ["r²SCAN ground state and Kubo–Greenwood sums in our DFT code (100 atoms): 235 s on 16 vCPUs (AMD EPYC)."]}